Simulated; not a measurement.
{"formula": "MgMn4O8", "space_group": "Pc", "property": "effective masses", "method": {"name": "r²SCAN+U without spin–orbit coupling or phonons, as the bare bands' conductivity masses, averaged over each edge's carriers at 300 K", "program": "The DFT code and BoltzTraP2 26.3.1", "known_error": "We have no test on magnets, whose masses depend strongly on the functional and the U."}, "notes": ["A carrier's mass is the harmonic mean over directions.", "The distance to the next band is the least at one k-point, among the states within 0.1 eV of the edge.", "The masses are averaged over magnetic domains.", "A density-of-states mass is that of one band with both spins which would hold as many carriers.", "The moments are held in their order, which a real crystal may have lost at 300 K. Another order, even of nearly the same energy, can halve or double a heavy mass.", "These masses can depend strongly on the U, and with the same U two codes differed by a quarter in one of our tests. Real carriers in such a crystal may hop as small polarons, which are left out.", "Coordinates of k are in the reciprocal axes of the conventional cell.", "The remaining notes are on the crystal's structure and ground state.", "In our tests on oxides, the gap in r²SCAN with a U missed measured ones by 0.5 eV on average, and was about as often too wide as too narrow.", "r²SCAN+U can choose the wrong magnetic order, or give one to a crystal that really has none."], "caution": "Some of these results are doubtful; see the notes after them.", "structure": {"cell": {"a": 5.952, "b": 5.969, "c": 9.996, "beta": 126.25}, "sites": [["Mg", "2a", 0, 0.2465, 0], ["Mn", "2a", 0.1433, 0.244, 0.3782], ["Mn", "2a", 0.6355, 0.0067, 0.1176], ["Mn", "2a", 0.6363, 0.2344, 0.3779], ["Mn", "2a", 0.6335, 0.4865, 0.6274], ["O", "2a", 0.4109, 0.4445, 0.39], ["O", "2a", 0.4128, 0.2291, 0.1361], ["O", "2a", 0.4198, 0.23, 0.6122], ["O", "2a", 0.4334, 0.0071, 0.3902], ["O", "2a", 0.8483, 0.4769, 0.3656], ["O", "2a", 0.8538, 0.2083, 0.6079], ["O", "2a", 0.8646, 0.2581, 0.1386], ["O", "2a", 0.8724, 0.0269, 0.3602]], "relaxed_in": "r²SCAN+U (U = 1.7 eV on Mn)", "starting_structure": "a calculated one from the Alexandria database"}, "values": {"electron_mass_mₑ": 1.2, "electron_masses_by_direction_mₑ": {"along b": 1.1, "at 9° from c": 1.2, "at 9° from the normal to the bc plane": 1.4}, "electron_density_of_states_mass_mₑ": 0.72, "effective_density_of_conduction_states_at_300_K_per_cm3": 1.5e+19, "conduction_bottom_at": "zone-boundary point k = (0.5, 0.5, −0.5)", "distance_to_the_next_conduction_band_of_its_spin_eV": 0.1, "distance_to_the_conduction_bottom_of_the_other_spin_eV": 0.13, "hole_mass_mₑ": 2.1, "hole_masses_by_direction_mₑ": {"at 18° from the normal to the bc plane": 1.3, "at 18° from c": 3.1, "along b": 3.3}, "hole_density_of_states_mass_mₑ": 1.4, "effective_density_of_valence_states_at_300_K_per_cm3": 4.3e+19, "valence_top_at": "Γ", "distance_to_the_next_valence_band_of_its_spin_eV": 0.26, "distance_to_the_valence_top_of_the_other_spin_eV": 0.17}, "ground_state": {"method": "r²SCAN+U", "program": "dft", "energy_above_hull_meV_per_atom": 61, "magnetic_order": "ferrimagnetic", "kind_of_order_is_decided_in_this_method": false}, "notes_on_the_results": {"notes": ["The gap of these bands, 0.80 eV, is well under HSE06's, 2.07, but HSE06 can overstate the gaps of such compounds, so either may be the nearer.", "The remaining notes are on the crystal's structure and ground state.", "Another structure of this formula, one from the Materials Project in space group R-3m, lies 10 meV per atom below the crystal.", "The magnetic order is undecided, since the lowest states are too close to rank with confidence.", "The gap depends on the order: in r²SCAN+U and on the same k-points, another state, with opposed spins and no net moment, has a gap that is 0.39 eV wider.", "In its magnetic order, a distortion shifts atoms by up to 0.01 Å, which is averaged out in the structure that is given."]}, "run_times": {"this_property": ["r²SCAN+U single point with band energies, 5 runs (26 atoms, 160 k-points, spin-polarised): from 76 s (bands at 98 k-points) to 5.0 min (bands at 320 k-points) on 16 vCPUs (AMD EPYC), summing to 15 min.", "BoltzTraP2, band interpolation and Boltzmann transport (26 atoms, 9 bands, 629 irreducible k-points): 13 s on 4 vCPUs (Intel Xeon).", "Together these used 4.1 vCPU-hours."]}}